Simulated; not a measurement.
{"series": "the reactions of one O vacancy (at O246, a vacancy of O) in a stack of Al₂O₃ on As-terminated In₀.₅Ga₀.₅As(001), by the reagent", "what_changes": "the reagent", "about": "These values are gathered from the members' own records, and the series may have further members that aren't given here. A pair of members is compared in the methods that have both. The methods disagree on it if two put it in opposite orders, each by more than any stated margin, and it's otherwise too close to tell if one is within that margin. Signs are counted likewise. A percentage is null where the mean size is within the margin. Agreement between methods doesn't show that they're right.", "quantities": [{"quantity": "the barrier from the start, in eV", "methods_and_checks": [{"for": ["H that leaves"], "about": "Plane-wave PAW DFT, with waves that fade out about a cutoff of 510 eV and end at 561, the one k-point (¼, ¼, ¼) and 0.01 eV of Gaussian smearing. A learned potential proposed each route, and r²SCAN and HSE06 each relaxed its ends and its elastic band, unless a member's note says otherwise. The other hybrids are single points on HSE06's path, and the other functionals on r²SCAN's. Each member has its own lowest route, so the partner atoms can differ, as well as what the series changes. A route has a start and an end. Each is this route's own local minimum, with the reactants or the products side by side, and their lowest form can lie well under it. Against 10 measured activation energies of H₂'s reaction with dangling bonds and of the H's loss, with zero-point terms, HSE06 was 0.35 eV off on average (16% of their size). That missed our marks, but beat predicting no change between like cases. The others' mean misses were: HISS 0.36 eV (17%), r²SCAN 0.39 eV (18%). At the Si and Ge of a channel, its barriers counted from H₂ in the gas were on average 0.33 eV too low (21%), and its energies to free an H atom 0.48 eV too high (18%). Some of the measured barriers count from H₂ dissolved in the oxide, which could move that first error by 0.1 eV (6%) either way. Those are all in Si, SiGe, SiC or SiO₂, and no other material's, passivant's or step's energy was checked. On Al₂O₃ on As-terminated In₀.₅Ga₀.₅As(001): Its faces' As was allowed to bond to the film's metal but not to O, which sets a large dipole. Seven As atoms there are threefold. In HSE06 the film's bands, and probably its defects' levels with them, lie 1.7 eV lower against the channel than on a cation-terminated (001) face, and the barrier for electrons is 1.1 eV in place of 2.8. Measured barriers are nearer the latter."}, {"for": ["H₂"], "about": "Plane-wave PAW DFT, with waves that fade out about a cutoff of 510 eV and end at 561, the one k-point (¼, ¼, ¼) and 0.01 eV of Gaussian smearing. A learned potential proposed each route, and r²SCAN and HSE06 each relaxed its ends and its elastic band, unless a member's note says otherwise. The other hybrids are single points on HSE06's path, and the other functionals on r²SCAN's. Each member has its own lowest route, so the partner atoms can differ, as well as what the series changes. A route has a start and an end. Each is this route's own local minimum, with the reactants or the products side by side, and their lowest form can lie well under it. A site alone was relaxed once from the clean stack's structure, with no search for lower forms. Against 10 measured activation energies of H₂'s reaction with dangling bonds and of the H's loss, with zero-point terms, HSE06 was 0.35 eV off on average (16% of their size). That missed our marks, but beat predicting no change between like cases. The others' mean misses were: HISS 0.36 eV (17%), r²SCAN 0.39 eV (18%). At the Si and Ge of a channel, its barriers counted from H₂ in the gas were on average 0.33 eV too low (21%), and its energies to free an H atom 0.48 eV too high (18%). Some of the measured barriers count from H₂ dissolved in the oxide, which could move that first error by 0.1 eV (6%) either way. Those are all in Si, SiGe, SiC or SiO₂, and no other material's, passivant's or step's energy was checked. On Al₂O₃ on As-terminated In₀.₅Ga₀.₅As(001): Its faces' As was allowed to bond to the film's metal but not to O, which sets a large dipole. Seven As atoms there are threefold. In HSE06 the film's bands, and probably its defects' levels with them, lie 1.7 eV lower against the channel than on a cation-terminated (001) face, and the barrier for electrons is 1.1 eV in place of 2.8. Measured barriers are nearer the latter."}], "members": [{"member": "H that leaves", "note": "The step is H in the O vacancy → the vacancy + H on a nearby anion, in a cell of charge +1. In HSE06 the path passes a well of at least 0.53 eV, so it is more than one step, and only one of its tops was climbed. In r²SCAN the path passes a well of at least 0.47 eV, so it is more than one step, and only one of its tops was climbed.", "HSE06": 2.02, "HISS": 2.22, "r²SCAN": 2.1}, {"member": "H₂", "note": "The step is the O vacancy + H₂ → 2 H on its cations. In r²SCAN another route's end, with the products placed otherwise, lies 0.14 eV under this one's, so the barrier from there is that much higher.", "HSE06": 0.63, "HISS": 0.7, "r²SCAN": 0.52, "r²SCAN+rVV10": 0.52, "RPBE": 0.59}], "agreement": {"margin": 0.05, "all methods": {"on_each_member's_sign": {"agree": 2, "disagree": 0}, "on_each_pair's_order": {"agree": 1, "disagree": 0}}, "HISS against HSE06": {"on_each_member's_sign": {"agree": 2, "disagree": 0}, "on_each_pair's_order": {"agree": 1, "disagree": 0}, "mean_difference": 0.135, "mean_absolute_difference_as_percent_of_the_mean_size": 10.2, "mean_absolute_difference_in_changes_between_members_as_percent_of_their_mean_size": 9.4}, "r²SCAN against HSE06": {"on_each_member's_sign": {"agree": 2, "disagree": 0}, "on_each_pair's_order": {"agree": 1, "disagree": 0}, "mean_difference": -0.015, "mean_absolute_difference_as_percent_of_the_mean_size": 7.2, "mean_absolute_difference_in_changes_between_members_as_percent_of_their_mean_size": 13.7}}}, {"quantity": "the reverse barrier, in eV", "methods_and_checks": [{"for": ["H that leaves"], "about": "Plane-wave PAW DFT, with waves that fade out about a cutoff of 510 eV and end at 561, the one k-point (¼, ¼, ¼) and 0.01 eV of Gaussian smearing. A learned potential proposed each route, and r²SCAN and HSE06 each relaxed its ends and its elastic band, unless a member's note says otherwise. The other hybrids are single points on HSE06's path, and the other functionals on r²SCAN's. Each member has its own lowest route, so the partner atoms can differ, as well as what the series changes. A route has a start and an end. Each is this route's own local minimum, with the reactants or the products side by side, and their lowest form can lie well under it. Against 10 measured activation energies of H₂'s reaction with dangling bonds and of the H's loss, with zero-point terms, HSE06 was 0.35 eV off on average (16% of their size). That missed our marks, but beat predicting no change between like cases. The others' mean misses were: HISS 0.36 eV (17%), r²SCAN 0.39 eV (18%). At the Si and Ge of a channel, its barriers counted from H₂ in the gas were on average 0.33 eV too low (21%), and its energies to free an H atom 0.48 eV too high (18%). Some of the measured barriers count from H₂ dissolved in the oxide, which could move that first error by 0.1 eV (6%) either way. Those are all in Si, SiGe, SiC or SiO₂, and no other material's, passivant's or step's energy was checked. On Al₂O₃ on As-terminated In₀.₅Ga₀.₅As(001): Its faces' As was allowed to bond to the film's metal but not to O, which sets a large dipole. Seven As atoms there are threefold. In HSE06 the film's bands, and probably its defects' levels with them, lie 1.7 eV lower against the channel than on a cation-terminated (001) face, and the barrier for electrons is 1.1 eV in place of 2.8. Measured barriers are nearer the latter."}, {"for": ["H₂"], "about": "Plane-wave PAW DFT, with waves that fade out about a cutoff of 510 eV and end at 561, the one k-point (¼, ¼, ¼) and 0.01 eV of Gaussian smearing. A learned potential proposed each route, and r²SCAN and HSE06 each relaxed its ends and its elastic band, unless a member's note says otherwise. The other hybrids are single points on HSE06's path, and the other functionals on r²SCAN's. Each member has its own lowest route, so the partner atoms can differ, as well as what the series changes. A route has a start and an end. Each is this route's own local minimum, with the reactants or the products side by side, and their lowest form can lie well under it. A site alone was relaxed once from the clean stack's structure, with no search for lower forms. Against 10 measured activation energies of H₂'s reaction with dangling bonds and of the H's loss, with zero-point terms, HSE06 was 0.35 eV off on average (16% of their size). That missed our marks, but beat predicting no change between like cases. The others' mean misses were: HISS 0.36 eV (17%), r²SCAN 0.39 eV (18%). At the Si and Ge of a channel, its barriers counted from H₂ in the gas were on average 0.33 eV too low (21%), and its energies to free an H atom 0.48 eV too high (18%). Some of the measured barriers count from H₂ dissolved in the oxide, which could move that first error by 0.1 eV (6%) either way. Those are all in Si, SiGe, SiC or SiO₂, and no other material's, passivant's or step's energy was checked. On Al₂O₃ on As-terminated In₀.₅Ga₀.₅As(001): Its faces' As was allowed to bond to the film's metal but not to O, which sets a large dipole. Seven As atoms there are threefold. In HSE06 the film's bands, and probably its defects' levels with them, lie 1.7 eV lower against the channel than on a cation-terminated (001) face, and the barrier for electrons is 1.1 eV in place of 2.8. Measured barriers are nearer the latter."}], "members": [{"member": "H that leaves", "note": "The step is H in the O vacancy → the vacancy + H on a nearby anion, in a cell of charge +1. In HSE06 the path passes a well of at least 0.53 eV, so it is more than one step, and only one of its tops was climbed. In r²SCAN the path passes a well of at least 0.47 eV, so it is more than one step, and only one of its tops was climbed.", "HSE06": 0.54, "HISS": 0.58, "r²SCAN": 0.43}, {"member": "H₂", "note": "The step is the O vacancy + H₂ → 2 H on its cations. In r²SCAN another route's end, with the products placed otherwise, lies 0.14 eV under this one's, so the barrier from there is that much higher.", "HSE06": 1.32, "HISS": 1.54, "r²SCAN": 1.3, "r²SCAN+rVV10": 1.28, "RPBE": 1.11}], "agreement": {"margin": 0.05, "all methods": {"on_each_member's_sign": {"agree": 2, "disagree": 0}, "on_each_pair's_order": {"agree": 1, "disagree": 0}}, "HISS against HSE06": {"on_each_member's_sign": {"agree": 2, "disagree": 0}, "on_each_pair's_order": {"agree": 1, "disagree": 0}, "mean_difference": 0.13, "mean_absolute_difference_as_percent_of_the_mean_size": 14.0, "mean_absolute_difference_in_changes_between_members_as_percent_of_their_mean_size": 23.1}, "r²SCAN against HSE06": {"on_each_member's_sign": {"agree": 2, "disagree": 0}, "on_each_pair's_order": {"agree": 1, "disagree": 0}, "mean_difference": -0.065, "mean_absolute_difference_as_percent_of_the_mean_size": 7.0, "mean_absolute_difference_in_changes_between_members_as_percent_of_their_mean_size": 11.5}}}, {"quantity": "the reaction energy, in eV", "methods_and_checks": [{"for": ["H that leaves"], "about": "Plane-wave PAW DFT, with waves that fade out about a cutoff of 510 eV and end at 561, the one k-point (¼, ¼, ¼) and 0.01 eV of Gaussian smearing. A learned potential proposed each route, and r²SCAN and HSE06 each relaxed its ends and its elastic band, unless a member's note says otherwise. The other hybrids are single points on HSE06's path, and the other functionals on r²SCAN's. Each member has its own lowest route, so the partner atoms can differ, as well as what the series changes. A route has a start and an end. Each is this route's own local minimum, with the reactants or the products side by side, and their lowest form can lie well under it. Against 10 measured activation energies of H₂'s reaction with dangling bonds and of the H's loss, with zero-point terms, HSE06 was 0.35 eV off on average (16% of their size). That missed our marks, but beat predicting no change between like cases. The others' mean misses were: HISS 0.36 eV (17%), r²SCAN 0.39 eV (18%). At the Si and Ge of a channel, its barriers counted from H₂ in the gas were on average 0.33 eV too low (21%), and its energies to free an H atom 0.48 eV too high (18%). Some of the measured barriers count from H₂ dissolved in the oxide, which could move that first error by 0.1 eV (6%) either way. Those are all in Si, SiGe, SiC or SiO₂, and no other material's, passivant's or step's energy was checked. On Al₂O₃ on As-terminated In₀.₅Ga₀.₅As(001): Its faces' As was allowed to bond to the film's metal but not to O, which sets a large dipole. Seven As atoms there are threefold. In HSE06 the film's bands, and probably its defects' levels with them, lie 1.7 eV lower against the channel than on a cation-terminated (001) face, and the barrier for electrons is 1.1 eV in place of 2.8. Measured barriers are nearer the latter."}, {"for": ["H₂"], "about": "Plane-wave PAW DFT, with waves that fade out about a cutoff of 510 eV and end at 561, the one k-point (¼, ¼, ¼) and 0.01 eV of Gaussian smearing. A learned potential proposed each route, and r²SCAN and HSE06 each relaxed its ends and its elastic band, unless a member's note says otherwise. The other hybrids are single points on HSE06's path, and the other functionals on r²SCAN's. Each member has its own lowest route, so the partner atoms can differ, as well as what the series changes. A route has a start and an end. Each is this route's own local minimum, with the reactants or the products side by side, and their lowest form can lie well under it. A site alone was relaxed once from the clean stack's structure, with no search for lower forms. Against 10 measured activation energies of H₂'s reaction with dangling bonds and of the H's loss, with zero-point terms, HSE06 was 0.35 eV off on average (16% of their size). That missed our marks, but beat predicting no change between like cases. The others' mean misses were: HISS 0.36 eV (17%), r²SCAN 0.39 eV (18%). At the Si and Ge of a channel, its barriers counted from H₂ in the gas were on average 0.33 eV too low (21%), and its energies to free an H atom 0.48 eV too high (18%). Some of the measured barriers count from H₂ dissolved in the oxide, which could move that first error by 0.1 eV (6%) either way. Those are all in Si, SiGe, SiC or SiO₂, and no other material's, passivant's or step's energy was checked. On Al₂O₃ on As-terminated In₀.₅Ga₀.₅As(001): Its faces' As was allowed to bond to the film's metal but not to O, which sets a large dipole. Seven As atoms there are threefold. In HSE06 the film's bands, and probably its defects' levels with them, lie 1.7 eV lower against the channel than on a cation-terminated (001) face, and the barrier for electrons is 1.1 eV in place of 2.8. Measured barriers are nearer the latter."}], "members": [{"member": "H that leaves", "note": "The step is H in the O vacancy → the vacancy + H on a nearby anion, in a cell of charge +1. In HSE06 the path passes a well of at least 0.53 eV, so it is more than one step, and only one of its tops was climbed. In r²SCAN the path passes a well of at least 0.47 eV, so it is more than one step, and only one of its tops was climbed.", "HSE06": 1.47, "HISS": 1.64, "r²SCAN": 1.68}, {"member": "H₂", "note": "The step is the O vacancy + H₂ → 2 H on its cations. In r²SCAN another route's end, with the products placed otherwise, lies 0.14 eV under this one's, so the barrier from there is that much higher.", "HSE06": -0.69, "HISS": -0.84, "r²SCAN": -0.78, "r²SCAN+rVV10": -0.76, "RPBE": -0.52}], "agreement": {"margin": 0.05, "all methods": {"on_each_member's_sign": {"agree": 2, "disagree": 0}, "on_each_pair's_order": {"agree": 1, "disagree": 0}}, "HISS against HSE06": {"on_each_member's_sign": {"agree": 2, "disagree": 0}, "on_each_pair's_order": {"agree": 1, "disagree": 0}, "mean_difference": 0.01, "mean_absolute_difference_as_percent_of_the_mean_size": 14.8, "mean_absolute_difference_in_changes_between_members_as_percent_of_their_mean_size": 14.8}, "r²SCAN against HSE06": {"on_each_member's_sign": {"agree": 2, "disagree": 0}, "on_each_pair's_order": {"agree": 1, "disagree": 0}, "mean_difference": 0.06, "mean_absolute_difference_as_percent_of_the_mean_size": 13.9, "mean_absolute_difference_in_changes_between_members_as_percent_of_their_mean_size": 13.9}}}]}